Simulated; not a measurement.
{"formula": "W2RuB2", "space_group": "Immm", "property": "electric field gradients and quadrupole couplings", "method": {"name": "r²SCAN", "program": "dft", "known_error": "In our tests on 74 crystals, none a known magnet or with a U, 83 quadrupole couplings lay typically 10% from the measured ones, but small ones can be far off, and in four salts with nearly degenerate d orbitals Fe's Mössbauer splittings were mostly 1.6 to 3 times too large."}, "notes": ["The gradients are for atoms at rest. Vzz is the tensor's principal value of largest size. A coupling is the size of eQVzz/h, for the isotope's tabulated quadrupole moment Q (Stone, IAEA, INDC(NDS)-0833, 2021).", "Spin–orbit coupling is left out, which can move the gradients at and beside W. In our tests it moved some heavy elements' by next to nothing, and Bi's in Bi₂Se₃ by over half.", "We haven't compared a gradient at W with measurement, so the known error doesn't cover it.", "The gradients are those of the magnetic state, whose order, uneven filling of the orbitals or slight distortion can give a site a gradient or an asymmetry that the structure's symmetry forbids. Where it makes a site's atoms differ, the largest is given. An NQR line leaves out the hyperfine field of that order, which would split it."], "caution": "Some of these results are doubtful; see the notes after them.", "values": {"sites": {"W": {"Vzz_1e21_V_per_m2": -9.35, "asymmetry": 0.02}, "Ru": {"Vzz_1e21_V_per_m2": 5.76, "asymmetry": 0.22, "isotope": "101Ru", "quadrupole_coupling_size_MHz": 64.0, "highest_NQR_line_MHz": 19.0}, "B": {"Vzz_1e21_V_per_m2": -0.42, "asymmetry": 0.18, "Vzz_axis": "along a", "isotope": "11B", "quadrupole_coupling_size_MHz": 0.411, "highest_NQR_line_MHz": 0.207}}}, "structure": {"cell": {"a": 3.118, "b": 4.808, "c": 7.432}, "sites": [["W", "4i", 0, 0, 0.304], ["Ru", "2b", 0, 0.5, 0.5], ["B", "4g", 0, 0.3154, 0]], "relaxed_in": "r²SCAN", "starting_structure": "a calculated one from the Alexandria database"}, "ground_state": {"method": "r²SCAN", "program": "dft", "energy_above_hull_meV_per_atom": 18, "magnetic_order": "antiferromagnetic"}, "notes_on_the_results": {"notes": ["By Löwdin's projections, B's p orbital along the axis of Vzz holds 0.93 electrons, and the two across it 0.89 each on average. These counts move charge from anions to cations, so they compare only between sites with like neighbours, and to about 0.03 electron. In our tests an imbalance of under 0.2 electron followed the gradient poorly.", "At W and Ru, a coarser mesh of k-points may change the gradient by up to a quarter, or by 0.04 × 10²¹ V/m² where it is small.", "The remaining notes are on the crystal's structure and ground state.", "The crystal lies 18 meV per atom above another structure of this formula, one built by analogy with a form of Mo₂RuB₂, in space group Pnnm.", "DFT often gives a metal weak moments that the real one lacks, so this one's may not be real."]}, "run_times": {"this_property": ["r²SCAN single point with electric field gradients, 2 runs (10 atoms, spin-polarised): 45 s (1,920 k-points) and 85 s (3,920 k-points) on 16 vCPUs (AMD EPYC).", "r²SCAN single point (10 atoms, 1,024 k-points, spin-polarised): 32 s on 16 vCPUs (AMD EPYC).", "Together these used 43 vCPU-minutes."]}}